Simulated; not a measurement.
{"formula": "LaIrGe3", "space_group": "I4mm", "property": "Bader charges", "method": {"name": "r²SCAN, with Bader's analysis of the density", "program": "our DFT code", "known_error": "In our tests on over 100 crystals, our DFT code's and VASP's mean charges of an element differed by 0.01 e in the median, and by about 0.3 e at most, in perchlorates, where our DFT code's match a calculation with all the electrons."}, "notes": ["Sites are numbered by element in the order of the structure's list, and are given only where an element's atoms differ by 0.05 e or more.", "A Bader charge is not an oxidation state: in a salt it's usually smaller, and in an alloy it also counts how the atoms share the space.", "Our own script averages the atoms' charges, and gives any maximum of the density on a bond between two like atoms of a non-metal or metalloid to those atoms.", "Electrons between the atoms, as in an electride, count as an atom's unless the density has a maximum there.", "The values leave out spin–orbit coupling."], "values": {"mean_charges_e": {"La": 1.6, "Ir": -1.25, "Ge": -0.12}, "charges_of_unlike_sites_e": {"Ge1": -0.37, "Ge2": 0.01}, "mean_basin_volumes_Å3": {"La": 21.6, "Ir": 23.3, "Ge": 18.4}}, "structure": {"cell": {"a": 4.451, "c": 10.093}, "sites": [["La", "2a", 0, 0, 0], ["Ir", "2a", 0, 0, 0.3397], ["Ge", "2a", 0, 0, 0.5782], ["Ge", "4b", 0, 0.5, 0.2366]], "relaxed_in": "r²SCAN", "starting_structure": "a calculated one from the Materials Project"}, "ground_state": {"method": "r²SCAN", "program": "our DFT code", "energy_above_hull_meV_per_atom": 0, "magnetic_order": "none"}, "run_times": {"this_property": ["Our DFT code, r²SCAN single point with Bader charges (5 atoms, 864 k-points): 17 s on 4 vCPUs (AMD EPYC)."]}}